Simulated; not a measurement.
{"formula": "AgZr2F11", "space_group": "Ibam", "property": "elastic stiffness", "method": {"name": "r²SCAN, from the stresses under small strains with the atoms relaxed, at 0 K", "program": "dft", "known_error": "In our tests of r²SCAN on semiconductors and insulators without moments, the bulk modulus was typically 6% from the measured one (167 crystals), and the shear modulus 4%, mostly too high (57)."}, "notes": ["The remaining notes are on the crystal's structure and ground state.", "In our tests on oxides and fluorides of Cu or Ag that is beyond divalent, the gap in r²SCAN was typically 45 to 65% narrower than HSE06's, which may itself be too wide."], "caution": "Some of these results are doubtful; see the notes after them.", "values": {"bulk_modulus_GPa": null, "shear_modulus_GPa": null, "young_modulus_GPa": null, "poisson_ratio": null, "elastically_stable": null, "elastic_constants_GPa": null, "density_g_per_cm3": 3.99}, "structure": {"cell": {"a": 7.825, "b": 10.237, "c": 10.369}, "sites": [["Ag", "4a", 0, 0, 0.25], ["Zr", "8j", 0.0785, 0.3065, 0], ["F", "4d", 0.5, 0, 0], ["F", "8j", 0.1864, 0.7004, 0], ["F", "16k", 0.0142, 0.1331, 0.1204], ["F", "16k", 0.1748, 0.3681, 0.1593]], "relaxed_in": "r²SCAN", "starting_structure": "a calculated one from the Alexandria database"}, "ground_state": {"method": "r²SCAN", "program": "dft", "energy_above_hull_meV_per_atom": 100, "magnetic_order": "none"}, "notes_on_the_results": {"notes": ["A strain of about 1% moves atoms by up to 0.37 Å, and that cell ends about 4 meV per atom below the relaxed crystal. So the crystal is unstable, or only a small barrier keeps it from a lower structure, and there are no reliable elastic constants. Atoms of the site F3, counting that element's sites in the structure's order, move furthest, one of them roughly along [011], under the strain ε₁ = −1%, ε₄ = −1.5% (x along a and y in the plane of a and b).", "A linear fit to the stresses all the same gives, in GPa, C₁₁ = 130, C₁₂ = 18.7, C₁₃ = −4.7, C₂₂ = 128, C₂₃ = 39.5, C₃₃ = 68.4, C₄₄ = −39.6, C₅₅ = −16.6, C₆₆ = 10.4 (atoms relaxed under strains of about 1%, x along a and y in the plane of a and b). By those the crystal would be mechanically unstable, but such a fit can't show that it is. These numbers may be far off, and don't count as results.", "That fit includes the lower structure's stress, so its numbers aren't this crystal's."]}, "run_times": {"this_property": ["r²SCAN relaxation in a fixed cell for the elastic constants, 6 runs (28 atoms, 45 k-points): from 27 s to 58 s (both of those: 7 steps) on 16 vCPUs (Intel Xeon), summing to 3.7 min."]}}